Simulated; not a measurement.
{"formula": "InAsF6", "space_group": "R-3", "property": "point defect", "of": {"defect": "Tb on In's site"}, "method": {"name": "r²SCAN supercell at one k-point, searched from several starting structures in PBEsol, corrected for its size, and set against HSE06's band edges, with the 4f electrons of Tb held in the core, as many as Tb³⁺ has", "program": "VASP 6.6.1, with our DFT code for the band edges and the permittivity, and pydefect 0.10.1 for the correction", "known_error": "This sort of defect wasn't checked systematically, but donors' levels deeper than 0.1 eV were 0.4 eV from measured ones on average, and anion vacancies' 0.6 eV; any level at which the 4f shell of Tb gains or loses an electron is missing, and so is any charge that needs one; formation energies were 0.5 eV off for Schottky and Frenkel pairs, nearly all in halides, and a like calculation of neutral oxygen vacancies was 0.8 eV off."}, "notes": ["Charges from +2 to −2 were calculated, in a supercell of 64 atoms whose images lie 10.0 Å apart. There, at one mean-value k-point, away from Γ, VASP relaxed eleven defect structures with PBEsol, and then, with r²SCAN, the best at each charge that the defect held. A relaxation stops, often at its first step in the second functional, once it is predicted to gain under 4 meV more in the first or 8 meV in the second, and that gain is counted. One that runs out of steps may have up to 50 meV left. The size correction (after Kumagai and Oba) uses a static permittivity of 14 to 29 by axis.", "An electron that might trap itself beside it wasn't sought.", "The remaining notes are on the crystal's structure and ground state.", "The gap of a halide in r²SCAN is typically 25 to 35% too narrow, by our tests."], "caution": "Some of these results are doubtful; see the notes after them.", "structure": {"cell": {"a": 7.447, "c": 7.561}, "sites": [["In", "3a", 0, 0, 0], ["As", "3b", 0, 0, 0.5], ["F", "18f", 0.0593, 0.2128, 0.6344]], "relaxed_in": "r²SCAN", "starting_structure": "a calculated one from the Materials Project"}, "values": {"stable_charges": null, "transition_levels": null, "formation_energy_with_fermi_level_at_valence_band_top_eV": null, "formation_energy_with_fermi_level_in_mid_gap_eV": null}, "ground_state": {"method": "r²SCAN", "program": "our DFT code", "energy_above_hull_meV_per_atom": 279, "magnetic_order": "none"}, "notes_on_the_results": {"notes": ["The band edges are HSE06's, by our DFT code, 4.8 eV apart. Aligned by the mean electrostatic potential, HSE06's valence-band top lies 0.35 eV below r²SCAN's, and its conduction-band bottom 0.50 eV above r²SCAN's, whose gap is 3.94 eV with the supercell's settings. Unless it is said below, a deep level stays put while those edges move, so its depth changes by that edge's shift.", "The defect's levels aren't settled, since at a charge of +2, 0 and −2 the whole cell rearranged. Started from the same rearrangement, the perfect supercell gains nothing that matters in PBEsol, so the rearrangement is the defect's own, and reaches too far for this cell.", "These further numbers aren't settled. States at a charge of +2, 0 and −2 aren't counted, since the whole cell rearranged. If they are counted, then by r²SCAN's own states, at +2, 0 and −2, (+2/0) lies 1.34 eV above the valence-band top, and (0/−2) lies 2.12 eV above the valence-band top. The formation energy in mid-gap is then −0.48 eV, under the conditions of growth that favour the defect most."]}, "run_times": {"this_property": ["Our DFT code, r²SCAN single point, 2 runs (8 atoms): 5 s (81 k-points) and 8 s (320 k-points) on 4 vCPUs (AMD EPYC).", "Our DFT code, HSE06 single point with band energies (8 atoms, 54 k-points, bands at 2 k-points): 19 s on 16 vCPUs (AMD EPYC).", "Our DFT code, r²SCAN single point with band energies (8 atoms, 160 k-points, bands at 4 k-points): 5 s on 4 vCPUs (AMD EPYC).", "Our DFT code, r²SCAN DFPT Γ-point phonons, permittivity and Born charges with their ground state (8 atoms, 81 k-points, further k-points of its own for the field's response): 23 s on 16 vCPUs (AMD EPYC).", "pydefect, finite-size charge corrections, 10 runs: 2 s each on 4 vCPUs (AMD EPYC), summing to 20 s.", "Its runs, timed or not, include those on the perfect crystal, and any on an element, but not those behind its hull of competing phases."]}}